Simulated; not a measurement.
{"formula": "PdS2", "space_group": "Pbca", "property": "vacancy", "of": {"defect": "Pd vacancy", "charge": 0}, "method": {"name": "r²SCAN+rVV10 supercell, relaxed in a fixed cell", "program": "dft", "known_error": "In 25 pure metals the vacancy's energy was 0.3 eV from the measured one on average and up to 1.1 eV off, and five vacancies other than O's in compounds with a gap were 0.2 to 1.1 eV too low; no alloy or metallic compound was checked, and of magnetic compounds only two oxides, whose O vacancies were 0.3 and 0.9 eV too high."}, "notes": ["It is in a supercell of 72 atoms that repeats every 10.8 Å.", "In the compound the chemical potential of Pd is at most its element's, and wherever it is lower, the vacancy costs less by as much.", "This functional tends to spread holes that may really be localised, with a distortion and a deep level, and no starting structure was made to localise a single one.", "Only the neutral defect was calculated, though in a crystal with a gap a charged one may cost less."], "caution": "Some of these results are doubtful; see the notes after them.", "structure": {"cell": {"a": 5.479, "b": 5.562, "c": 7.511}, "sites": [["Pd", "4a", 0, 0, 0], ["S", "8c", 0.1049, 0.1104, 0.4175]], "relaxed_in": "r²SCAN+rVV10", "starting_structure": "a measured one from the Crystallography Open Database"}, "values": {"formation_energy_with_its_atom_put_in_its_element_eV": 1.29, "the_same_with_no_atom_moved_eV": 1.48, "element_as": "fcc Pd (space group Fm-3m, ferromagnetic in r²SCAN+rVV10, unlike the real metal; the moments lower that metal by about 10 meV per Pd atom)", "change_of_net_moment_muB": 0.0}, "ground_state": {"method": "r²SCAN+rVV10", "program": "dft", "energy_above_hull_meV_per_atom": 0, "magnetic_order": "none"}, "notes_on_the_results": {"notes": ["Relaxing moves the nearest atoms: 4 S by between 0.08 Å inwards and 0.11 Å outwards.", "The crystal's gap in r²SCAN+rVV10 is 0.07 eV, and the vacancy leaves 2.0 holes in the valence band or near it. Electrons or holes crowd the band of so small a cell, and an estimate of that, 0.47 eV, has been taken off the energy. Even so, the vacancy's energy can lie 0.5 eV from a lone one's.", "A learned potential (PET-OMat) gave DFT its first guess, and found no other low minimum by pushing the atoms around this vacancy. Two further starting structures for DFT had a new bond between two of the vacancy's anions. Those gave no clearly lower form.", "The remaining notes are on the crystal's structure and ground state.", "Learned potentials relaxed some other structures of this formula and put them higher, and DFT didn't calculate them, so one may still be lower.", "In r²SCAN+rVV10, a gap as narrow as this crystal's is often half the real one, or less."]}, "run_times": {"this_property": ["The learned potential PET-OMat, relaxations of a supercell with a vacancy (71 atoms, 1 defect position): 45 s on 16 vCPUs (AMD EPYC).", "r²SCAN+rVV10 relaxation in a fixed cell, 4 runs (9 k-points): from 34 s (72 atoms, 5 steps) to 83 s (71 atoms, 8 steps) on 16 vCPUs (AMD EPYC), summing to 3.8 min.", "r²SCAN+rVV10 single point, 8 runs (71 atoms): from 27 s (9 k-points) to 80 s (9 k-points, spin-polarised) on 16 vCPUs (AMD EPYC), summing to 7.9 min.", "r²SCAN+rVV10 single point, 2 runs (12 atoms): 14 s (54 k-points) and 33 s (216 k-points) on 4 vCPUs (AMD EPYC).", "Together these used 3.4 vCPU-hours.", "Its runs, timed or not, include those on the perfect crystal, but not any shared ones behind its element's energy."]}}